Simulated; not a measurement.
{"formula": "C18H20N6O10", "space_group": "C2", "property": "refractive index and optical absorption", "method": {"name": "r²SCAN+rVV10 by independent particles, moved to HSE06's gap, without excitons, local fields, phonons or spin–orbit coupling", "program": "dft", "known_error": "In our tests on three crystals of molecules or rare-gas atoms the refractive index was 6 to 9% too high, partly because their relaxed cells are denser than the measured ones."}, "notes": ["Local fields, which are strong in a molecule or a molecular ion, would lower the index most along its bonds, and can halve the birefringence, though they hardly changed a carbonate's.", "The onsets rest on HSE06's gap, which is too narrow in such crystals, and leave out excitons, which lower a real edge and so take back much of that error, or reverse it. In our two tests, that gap lay 0.3 and 0.4 eV above the measured edge of absorption.", "Coordinates of k are in the reciprocal axes of the conventional cell.", "The remaining notes are on the crystal's structure and ground state.", "In a crystal of molecules, the gap in r²SCAN+rVV10 was typically 35 to 45% narrower than by G₀W₀ in our tests."], "structure": {"cell": {"a": 15.534, "b": 4.926, "c": 14.361, "beta": 116.45}, "sites": [["C", "4c", 0.0148, 0, 0.0597], ["C", "4c", 0.0224, 0.7002, 0.7391], ["C", "4c", 0.0288, 0.096, 0.6423], ["C", "4c", 0.0688, 0.1378, 0.3921], ["C", "4c", 0.0751, 0.7371, 0.2961], ["C", "4c", 0.0757, 0.8803, 0.7096], ["C", "4c", 0.1188, 0.9597, 0.3591], ["C", "4c", 0.122, 0.9521, 0.1144], ["C", "4c", 0.179, 0.8578, 0.7486], ["H", "4c", 0.0184, 0.8195, 0.9251], ["H", "4c", 0.0577, 0.5324, 0.7906], ["H", "4c", 0.0703, 0.2331, 0.619], ["H", "4c", 0.0783, 0.2493, 0.9273], ["H", "4c", 0.106, 0.3044, 0.4432], ["H", "4c", 0.1171, 0.5997, 0.2741], ["H", "4c", 0.1452, 0.361, 0.1472], ["H", "4c", 0.2094, 0.3451, 0.893], ["H", "4c", 0.2155, 1.023, 0.7303], ["H", "4c", 0.2378, 0.124, 0.9777], ["O", "4c", 0.0087, 0.2417, 0.9057], ["O", "4c", 0.1562, 0.7269, 0.1143], ["O", "4c", 0.1994, 0.2892, 0.9527], ["O", "4c", 0.2328, 0.3309, 0.6259], ["O", "4c", 0.2463, 0.7317, 0.5723], ["N", "4c", 0.1764, 0.1727, 0.1586], ["N", "4c", 0.2201, 1.0104, 0.3895], ["N", "4c", 0.226, 0.6541, 0.8039]], "relaxed_in": "r²SCAN+rVV10", "starting_structure": "a measured one from the Crystallography Open Database"}, "values": {"refractive_index_at_long_wavelengths": 1.87, "electronic_permittivity": 3.54, "refractive_index_at_589_nm": 2.01, "refractive_index_at_589_nm_by_polarisation": {"at 3° from c": 1.63, "along b": 1.95, "nearly perpendicular to the bc plane": 2.43}, "birefringence_at_long_wavelengths": 0.549, "birefringence_at_589_nm": 0.8, "abbe_number": 5.9, "onset_of_direct_absorption_at_1_per_μm_eV": 3.05, "onset_above_band_gap_eV": 0.17, "onset_of_direct_absorption_at_10_per_μm_eV": 3.05, "direct_absorption_at_589_nm_per_μm": 0, "efficiency_of_an_ideal_solar_cell_0.5_μm_thick_by_direct_absorption_percent": 3.7}, "ground_state": {"method": "r²SCAN+rVV10", "program": "dft", "energy_above_hull_meV_per_atom": 353, "magnetic_order": "none"}, "notes_on_the_results": {"notes": ["Every transition is moved up by 0.77 eV, which makes the least direct gap 3.05 eV, as in HSE06. The band gap in HSE06 is 2.88 eV, and without phonons nothing is absorbed between the two.", "The transition across r²SCAN+rVV10's least direct gap, at the zone-boundary point k = (0.5, 0.5, 0), is allowed: its Kane energy 2|p|²/m is 1.26 eV, as a mean over polarisations.", "The polarisations' onsets lie close together: their spread, from where one reaches 1 per μm to where all do, is 0.08 eV.", "Up to 10 eV, the mean ε₂, smoothed by 0.1 eV, has 5 peaks, of which the lowest in energy and the most prominent are 5.9 at 3.2 eV, 2.2 at 4.6 eV, 2.2 at 5.1 eV and 2.8 at 6.3 eV.", "The mean indices, the absorption, its onsets and the efficiency are from n and k averaged over the three principal polarisations, whose permittivities are the eigenvalues of the complex tensor. The electronic permittivity is the mean of those eigenvalues in the static limit, and so needn't be the mean index squared.", "Sunlight (AM1.5G) offers 2.5 mA/cm² above the band gap of 2.88 eV, of which a film 500 nm thick on a mirror, with no reflection at its front, absorbs 1.6 by direct transitions. With only the radiative loss of a perfect absorber with that gap, a film's efficiency would be 3.7%.", "The remaining notes are on the crystal's structure and ground state.", "Its volume ends 9% smaller and its cell's c ends 6% shorter than in the measured structure from which it began. The calculation leaves out thermal and zero-point expansion."]}, "run_times": {"this_property": ["HSE06 single point with band energies (54 atoms, 25 k-points, bands at 6 k-points): 64 s on 16 vCPUs (Intel Xeon).", "r²SCAN+rVV10 single point with independent-particle optics (54 atoms, 36 k-points, 215 bands, k·p interpolation between the k-points): 50 s on 16 vCPUs (Intel Xeon).", "r²SCAN+rVV10 single point with independent-particle optics (54 atoms, 36 k-points, 1 k-point for the optics, 69 empty bands): 23 s on 16 vCPUs (AMD EPYC).", "Together these used 37 vCPU-minutes."]}}